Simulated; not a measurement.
{"formula": "CaAgF3", "space_group": "Pnma", "property": "elastic stiffness", "method": {"name": "r²SCAN, from the stresses under strains of about 1% with the atoms relaxed, at 0 K", "program": "dft", "known_error": "In our tests of r²SCAN on semiconductors and insulators without moments, the bulk modulus was typically 6% from the measured one (167 crystals), and the shear modulus 4%, mostly too high (57)."}, "notes": ["The constants are the independent ones, in Voigt's notation, with x along a and y in the plane of a and b.", "The first three moduli are a polycrystal's, as Hill's means of Reuss's and Voigt's bounds, and they give the sound speeds and the Debye temperature. The hydrostatic bulk modulus is a single crystal's, in the limit of zero pressure. The minimum conductivity is Cahill's estimate of what vibrations alone would carry in the same solid fully disordered, at high temperature, and isn't the crystal's.", "An elastically stable crystal can still have unstable vibrations.", "The remaining notes are on the crystal's structure and ground state.", "r²SCAN puts Cu's and Ag's filled d levels too high, so such a compound's gap is typically 1 to 2 eV too narrow, and can close."], "caution": "The crystal's structure or ground state is in some doubt; see the notes after the results.", "structure": {"cell": {"a": 6.073, "b": 8.446, "c": 5.868}, "sites": [["Ag", "4c", 0.0586, 0.25, 0.4802], ["Ca", "4a", 0, 0, 0], ["F", "4c", 0.437, 0.25, 0.6233], ["F", "8d", 0.1949, 0.5675, 0.6907]], "relaxed_in": "r²SCAN", "starting_structure": "a calculated one from the Alexandria database"}, "values": {"bulk_modulus_GPa": 69.2, "shear_modulus_GPa": 20.2, "young_modulus_GPa": 55.2, "poisson_ratio": 0.37, "elastically_stable": true, "elastic_constants_GPa": {"C11": 112, "C12": 49.5, "C13": 68.7, "C22": 98.4, "C23": 47.1, "C33": 89.3, "C44": 13.3, "C55": 29.2, "C66": 19.1}, "density_g_per_cm3": 4.52, "hydrostatic_bulk_modulus_GPa": 68.4, "bulk_modulus_bounds_GPa": [68.4, 70.0], "shear_modulus_bounds_GPa": [19.1, 21.3], "universal_anisotropy_index": 0.59, "bulk_over_shear_modulus": 3.43, "young_moduli_along_x_y_z_GPa": [56.6, 70.6, 43.4], "linear_compressibilities_along_x_y_z_per_TPa": [2.57, 5.96, 6.08], "longitudinal_sound_speed_km_per_s": 4.61, "transverse_sound_speed_km_per_s": 2.11, "mean_sound_speed_km_per_s": 2.38, "debye_temperature_K": 287, "minimum_lattice_thermal_conductivity_W_per_m_K": 0.81}, "ground_state": {"method": "r²SCAN", "program": "dft", "energy_above_hull_meV_per_atom": 69, "magnetic_order": "none"}, "notes_on_the_results": {"notes": ["The remaining notes are on the crystal's structure and ground state.", "Only estimates put some other structures of this formula higher, so one may still be lower. They rest partly on a stored DFT result in the DFT code's r²SCAN+rVV10, shifted by a fit to the scale of the DFT code's r²SCAN, and partly on a structure that a learned potential relaxed, and DFT didn't."]}, "run_times": {"this_property": ["r²SCAN relaxation in a fixed cell for the elastic constants, 7 runs (20 atoms, 72 k-points): from 6 s (1 step) to 43 s (4 steps) on 16 vCPUs, summing to 1.8 min."]}}